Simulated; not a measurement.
{"formula": "Ba2YPd4Sn3", "space_group": "P-4m2", "property": "plasma frequency and Fermi velocity", "method": {"name": "r²SCAN", "program": "The DFT code and BoltzTraP2 26.3.1", "known_error": "In our tests on 28 metals, its plasma frequencies missed the measured ones by 13% in the median and were mostly too high, most of all in the magnets Fe and FeSn, at 1.7 and 2.6 times the measured."}, "notes": ["BoltzTraP2 interpolated the bands from 216 irreducible k-points. The sums over the Fermi surface are at 300 K, without spin–orbit coupling. The plasma frequency is Drude's, unscreened. All electrons are taken to have one mean free path λ, which isn't calculated. Correlations that make electrons heavier are left out."], "structure": {"cell": {"a": 4.723, "c": 11.28}, "sites": [["Ba", "2g", 0, 0.5, 0.2667], ["Y", "1a", 0, 0, 0], ["Pd", "1c", 0.5, 0.5, 0.5], ["Pd", "1d", 0, 0, 0.5], ["Pd", "2g", 0, 0.5, 0.8577], ["Sn", "1b", 0.5, 0.5, 0], ["Sn", "2g", 0, 0.5, 0.6153]], "relaxed_in": "r²SCAN", "starting_structure": "a calculated one from the Alexandria database"}, "values": {"plasma_frequency_eV": 3.14, "rms_fermi_velocity_1e5_m_per_s": 4.33, "resistivity_times_mean_free_path_1e-16_ohm_m2": 22.7, "lowest_plasma_frequency_eV": 1.66, "highest_plasma_frequency_eV": 3.67, "resistivity_times_mean_free_path_along_best_axis_1e-16_ohm_m2": 16.7, "resistivity_times_mean_free_path_along_worst_axis_1e-16_ohm_m2": 82.5}, "ground_state": {"method": "r²SCAN", "program": "dft", "energy_above_hull_meV_per_atom": 68, "magnetic_order": "none"}, "notes_on_the_results": {"notes": ["The plasma frequency is 3.67 eV in the ab plane and 1.66 along c, with a root mean square of 3.14. On their own k-mesh, these sums have 0.51 states per eV and atom at the Fermi level.", "The resistivity times λ is 16.7 × 10⁻¹⁶ Ω m² in the ab plane and 82.5 along c, with a harmonic mean of 22.7."]}, "run_times": {"this_property": ["r²SCAN single point with band energies (10 atoms, 196 k-points, bands at 40 k-points): 49 s on 4 vCPUs (AMD EPYC).", "r²SCAN single point with band energies, 4 runs (10 atoms, 196 k-points): from 15 s (bands at 92 k-points) to 41 s (bands at 320 k-points) on 16 vCPUs (AMD EPYC), summing to 1.9 min.", "BoltzTraP2, band interpolation and Boltzmann transport, 3 runs (10 atoms, 7 bands): from 4 s (40 irreducible k-points) to 4 s (216 irreducible k-points) on 4 vCPUs (AMD EPYC), summing to 12 s.", "Together these used 34 vCPU-minutes."]}}